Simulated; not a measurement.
{"formula": "CaZn17Al", "space_group": "R3m", "property": "Bader charges", "method": {"name": "r²SCAN, with Bader's analysis of the density", "program": "our DFT code", "known_error": "In our tests on over 100 crystals, our DFT code's and VASP's mean charges of an element differed by 0.01 e in the median, and by about 0.3 e at most, in perchlorates, where our DFT code's match a calculation with all the electrons."}, "notes": ["Sites are numbered by element in the order of the structure's list, and are given only where an element's atoms differ by 0.05 e or more.", "A Bader charge is not an oxidation state: in a salt it's usually smaller, and in an alloy it also counts how the atoms share the space.", "Our own script averages the atoms' charges, and gives any maximum of the density on a bond between two like atoms of a non-metal or metalloid to those atoms.", "Electrons between the atoms, as in an electride, count as an atom's unless the density has a maximum there."], "structure": {"cell": {"a": 8.768, "c": 13.33}, "sites": [["Ca", "3a", 0, 0, 0.0007], ["Zn", "3a", 0, 0, 0.2398], ["Zn", "3a", 0, 0, 0.4349], ["Zn", "9b", 0.1638, 0.8362, 0.1605], ["Zn", "9b", 0.1656, 0.8344, 0.8322], ["Zn", "9b", 0.1665, 0.8335, 0.5146], ["Zn", "18c", 0.016, 0.3253, 0.3349], ["Al", "3a", 0, 0, 0.751]], "relaxed_in": "r²SCAN", "starting_structure": "a calculated one from the Alexandria database"}, "values": {"mean_charges_e": {"Ca": 1.32, "Zn": -0.11, "Al": 0.54}, "charges_of_unlike_sites_e": {"Zn1": -0.05, "Zn2": 0.05, "Zn3": -0.13, "Zn4": -0.21, "Zn5": -0.13, "Zn6": -0.08}, "mean_basin_volumes_Å3": {"Ca": 13.4, "Zn": 15.6, "Al": 17.6}}, "ground_state": {"method": "r²SCAN", "program": "our DFT code", "energy_above_hull_meV_per_atom": 83, "magnetic_order": "none"}, "run_times": {"this_property": ["Our DFT code, r²SCAN single point with Bader charges (19 atoms, 400 k-points): 46 s on 16 vCPUs (Intel Xeon)."]}}